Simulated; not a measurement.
{"property": "core-level binding energies and their shifts (XPS)", "surface": "TiN(111), with a full layer of O in the places of the next N, and H on one O in three", "species": "AlMe2Cl (chlorodimethylaluminium), adsorbed whole. Its Al is bonded to 1 O of the surface. It accepts 1 hydrogen bond.", "structure_from": "r²SCAN+rVV10 in our DFT code relaxed it, after a search with a learned potential. It's the lowest structure found in which the adsorbate stays whole, and its reactions, which may lead lower, weren't searched for. In that functional it lies at -1.97 eV from the clean slab and the free adsorbate.", "series": ["Core levels after adsorption of the methylaluminium chlorides on TiN(111), with a full layer of O in the places of the next N, and H on one O in three, changing the number of Cl", "Core levels after adsorption of compounds of Al on TiN(111), with a full layer of O in the places of the next N, and H on one O in three, changing the ligands", "Core levels after adsorption of AlMe2Cl on the metals, nitrides and oxides that meet in selective deposition, changing the surface", "Core levels after adsorption of AlMe2Cl on TiN(111), changing how the surface is ended"], "slab": "The slab was cut from the bulk crystal, with 7 atomic layers, of which 4 are Ti. The lowest 3 are held at the bulk's places. A held layer of O covers its back. Here its cell has 48 Ti, 36 N, 24 O, 10 H, Al, 2 C and Cl in all, on 0.93 nm², which makes 1.08 of the added species per nm². The full, ordered layer is an idealised ending.", "definition": "A binding energy is the energy that takes one electron out of that atom's core shell, with the other electrons relaxed and the nuclei held, as in the main line of an X-ray photoelectron spectrum (XPS). It counts from the Fermi level. For a shift from a gas, the clean face's work function is added. A shift is this line less the other, so that a positive one is a higher binding energy. Its initial-state part is the change in the depth of the shell's Kohn–Sham level without a hole, and its final-state part is the rest, which is negative where the hole is better screened. Satellites, multiplets and vibrations are left out.", "method": "Plane-wave PAW DFT in VASP 6.6.1, in r²SCAN, RPBE and PBEsol, all on that one structure, with a cutoff of 450 eV, real-space projectors, Gaussian smearing of 0.15 eV, a shifted 3×3 mesh, and the Coulomb kernel cut off across the vacuum. The PAW files are Ti_sv, N_GW, O, H, Al_GW, C and Cl_GW. Each energy is the difference of two self-consistent total energies, with and without the hole (ΔSCF). The hole is spherical and has no spin, and the rest of the core is frozen. The runs have no spin. The electron goes to the Fermi level. Our own classical correction, for a charge and its mirror image with the calculated dipole, takes out the repulsion of the hole's periodic images. Charges are Bader's, from critic2, and count the hole's own. They're only a rough guide to a shift, since a hole makes its atom's basin swell, and the border between two atoms of one element moves easily. So a species' gain of Bader electrons overstates what the hole draws from the slab, most of all where its atom is bonded to the surface. A bond here is a distance within about 0.4 Å of the sum of two covalent radii.", "scale": "The calculation gives only differences, so each functional is made to match one measured line of each element, which no shift depends on: Al 2p3/2 at 72.7 eV from the Fermi level in aluminium (as given by Preobrajenski et al., 2021); Cl 2p3/2 at 207.39 eV in HCl gas (as given by Beach, 1985); C 1s at 290.84 eV in CH4 gas (as given by Wang and Chong, 2025); O 1s at 539.9 eV in H2O gas (as given by Ozaki et al., 2016); N 1s at 405.52 eV in NH3 gas (as given by Jana and Herbert, 2023); Ti 2p3/2 at 453.8 eV from the Fermi level in titanium (as given by the X-Ray Data Booklet).", "known_errors": "Our lab check was on faces of metals, clean and with atoms or small molecules. r²SCAN missed 19 measured shifts of the substrate's own top atoms by 0.07 eV on average, or 20% of their mean size (RPBE by 0.06 eV and PBEsol by 0.06 eV), and by 0.1 at most, and had the right sign in 15 of the 15 of 0.2 eV or more. It missed 34 binding energies by 0.20 eV on average, or 0.05% (RPBE by 0.26 eV and PBEsol by 0.27 eV), and by 0.7 at most. In a change of those from one species or surface to another it missed by 0.29 eV, or 23% of the changes' mean size. That met our own marks. It had no case like this one, with such a species on this sort of substrate, so these values' errors may be larger. The scale of Al and Ti is set in a metallic crystal, and carries over to other materials less well. On such scales r²SCAN's binding energies of gases were off from measurements by -0.1 to +0.1 eV for Sn, -1.2 to -0.3 eV for Ti, -1.1 to -0.3 eV for Cr, +0.3 to +0.4 eV for Fe and +0.2 to +0.9 eV for Co (at most 0.3%), and no other element was tested. A distance between such a line and another element's has that error too, and shifts between like compounds should be surer. On the molecules by which we chose the PAW files, r²SCAN's shifts differed on average from those of all-electron PySCF, whose whole core relaxes, by 0.15 eV for Al (6%; 6 molecules; 0.09 eV in the final-state part alone), 0.09 eV for Cl (3%; 7 molecules; 0.03 eV in the final-state part alone), 0.05 eV for C (1%; 10 molecules; 0.03 eV in the final-state part alone), 0.03 eV for O (2%; 8 molecules; 0.05 eV in the final-state part alone), 0.04 eV for N (1%; 8 molecules; 0.02 eV in the final-state part alone) and 0.09 eV for Ti (3%; 3 molecules; 0.10 eV in the final-state part alone). In tests on Al, Cu or Ru, a line moved by 0.02 eV on average and 0.07 at most with the holes twice as far apart, at the same coverage (6 holes, in PBEsol); by 0.01 eV on average and 0.02 at most with a finer k-mesh (6 holes, in PBEsol); by 0.04 eV on average and 0.14 at most with a cutoff of 600 eV and exact projectors (6 holes, in r²SCAN). At the top of a tall species the holes' distance moved one by 0.11 eV. No thicker slab of a metal was tested. No shift of a surface species from a free molecule was checked against measurements, and such a one also has the error of the face's vacuum level. The lines are for this coverage, and include the field of the species in the other cells. In three PBEsol tests outside metals, a quarter of the coverage moved a line by 0.14 to 0.37 eV, or 14 to 27% of the species' change to the vacuum level. A line also depends on its structure: bonds 0.02 Å shorter moved one molecule's Hf 4f by 0.22 eV.", "substrate": {"about": "Its own lines are of a hole in a supercell of 128 atoms of the bulk crystal, at the slab's calculated lattice. The scales' crystals have lattices of their own, so even a pure metal's line can differ a little from the one that sets its scale.", "binding_energy_eV": {"Ti 2p3/2": {"r²SCAN": 454.73, "RPBE": 454.75, "PBEsol": 454.76}, "N 1s": {"r²SCAN": 397.22, "RPBE": 397.22, "PBEsol": 397.43}}, "clean_face's_work_function_eV": {"r²SCAN": 3.48, "RPBE": 3.35, "PBEsol": 3.56}, "work_function_with_the_species_in_r²SCAN_eV": 4.76}, "lines": [{"line": "Al 2p3/2", "atom": "Al1", "which_is": "Al in AlMe2Cl, bonded to 2 C and Cl, and to O of the surface", "atoms_like_it_with_itself": 1, "bond_lengths_ang": {"C": [1.97, 1.97], "Cl": [2.22], "surface O": [1.87]}, "height_over_the_clean_face's_outermost_heavy_atom_ang": 1.9, "binding_energy_eV": {"r²SCAN": 73.6, "RPBE": 73.55, "PBEsol": 73.43}, "shifts": [{"from": "free AlMe2Cl's Al bonded to 2 C and Cl", "eV": {"r²SCAN": -3.37, "RPBE": -3.44, "PBEsol": -3.38}, "initial-state_part_in_r²SCAN_eV": -1.59, "final-state_part_in_r²SCAN_eV": -1.78}], "in_r²SCAN": {"bader_charge_without_and_with_the_hole_e": [2.35, 2.5], "species'_gain_of_bader_electrons_with_the_hole": 0.31, "correction_for_the_hole's_images_already_included_eV": -0.21}}, {"line": "Cl 2p3/2", "atom": "Cl2", "which_is": "Cl in AlMe2Cl, bonded to Al", "atoms_like_it_with_itself": 1, "bond_lengths_ang": {"Al": [2.22]}, "hydrogen_bonds": ["accepted from O, 1.93 Å from the H"], "height_over_the_clean_face's_outermost_heavy_atom_ang": 2.7, "doubt": "With a hole in every cell the work function is under 2 eV, so the species probably draws too many electrons. In one such test, putting the holes twice as far apart cut those by 30%, and the line by 0.11 eV.", "binding_energy_eV": {"r²SCAN": 199.11, "RPBE": 199.1, "PBEsol": 199.08}, "shifts": [{"from": "free AlMe2Cl's Cl bonded to Al", "eV": {"r²SCAN": -2.76, "RPBE": -2.84, "PBEsol": -2.73}, "initial-state_part_in_r²SCAN_eV": -1.19, "final-state_part_in_r²SCAN_eV": -1.57}], "in_r²SCAN": {"bader_charge_without_and_with_the_hole_e": [-0.79, -0.01], "species'_gain_of_bader_electrons_with_the_hole": 0.21, "correction_for_the_hole's_images_already_included_eV": -0.31}}, {"line": "C 1s", "atom": "C3", "which_is": "C in AlMe2Cl, bonded to 3 H and Al", "atoms_like_it_with_itself": 2, "bond_lengths_ang": {"H": [1.1, 1.1, 1.1], "Al": [1.97]}, "height_over_the_clean_face's_outermost_heavy_atom_ang": 2.6, "doubt": "With a hole in every cell the work function is under 2 eV, so the species probably draws too many electrons. In one such test, putting the holes twice as far apart cut those by 30%, and the line by 0.11 eV.", "binding_energy_eV": {"r²SCAN": 283.76, "RPBE": 283.83, "PBEsol": 283.81}, "shifts": [{"from": "free AlMe2Cl's C bonded to 3 H and Al", "eV": {"r²SCAN": -2.67, "RPBE": -2.71, "PBEsol": -2.63}, "initial-state_part_in_r²SCAN_eV": -1.23, "final-state_part_in_r²SCAN_eV": -1.44}], "in_r²SCAN": {"bader_charge_without_and_with_the_hole_e": [-0.73, -1.36], "species'_gain_of_bader_electrons_with_the_hole": 0.2, "correction_for_the_hole's_images_already_included_eV": -0.33}}, {"line": "O 1s", "atom": "O4", "which_is": "surface O bonded to 3 Ti, and to Al of the species", "atoms_like_it_with_itself": 1, "bond_lengths_ang": {"Ti": [2.09, 2.09, 2.09], "species Al": [1.87]}, "height_over_the_clean_face's_outermost_heavy_atom_ang": 0.1, "binding_energy_eV": {"r²SCAN": 531.01, "RPBE": 530.86, "PBEsol": 531.07}, "in_r²SCAN": {"bader_charge_without_and_with_the_hole_e": [-1.44, -0.91], "correction_for_the_hole's_images_already_included_eV": -0.02}}], "agreement_of_the_functionals": {"shifts_whose_sign_they_agree_on": 3, "shifts_whose_sign_they_disagree_on": 0, "their_mean_span": "0.09 eV, or 3% of the shifts' mean size"}, "clean_face's_top_atoms'_binding_energies_in_r²SCAN_eV": ["O bonded to H and 3 Ti, 0.0 Å deep: 532.67", "O bonded to 3 Ti, 0.1 Å deep: 530.14"], "structure": {"about": "In Å, with z along the outward normal. The atoms with lines are numbered, and the rest of the species and the slab's nearest atoms follow.", "cell_ang": [[10.347, 0.0, 0.0], [-5.174, 8.961, 0.0], [0.0, 0.0, 24.0]], "atoms": ["Al1 0.00 0.00 0.00", "Cl2 -1.89 -0.89 0.74", "C3 1.43 -1.15 0.73", "O4 -0.11 -0.05 -1.87", "C 0.04 1.83 0.73", "H 0.10 1.70 1.82", "H -0.87 2.43 0.59", "H 0.93 2.43 0.49", "H 2.46 -0.77 0.64", "H 1.40 -2.21 0.43", "H 1.25 -1.16 1.81", "H 2.39 -1.53 -0.99", "H -0.10 2.86 -0.98", "H -2.59 -1.45 -0.98", "Ti -1.82 0.01 -3.06", "Ti 0.69 -1.55 -3.07", "Ti 0.79 1.41 -3.07", "O 2.48 -1.55 -1.96", "O -0.12 2.95 -1.95", "O -2.71 -1.55 -1.96", "N -0.99 -1.54 -4.23", "N -0.97 1.45 -4.23", "N 1.62 -0.06 -4.23", "O 2.47 1.44 -2.03", "O -2.69 1.45 -2.04", "O -0.12 -3.03 -2.03", "O 2.47 -4.53 -2.04", "O 2.47 4.43 -2.04"]}, "run_times": ["the ground state of a slab in VASP, in PBEsol and then RPBE and then r²SCAN (122 atoms): 3,345 s on 16 vCPUs (AMD EPYC).", "a core hole of a slab in VASP, in PBEsol and then RPBE and then r²SCAN, 4 runs (122 atoms): 1,910 to 3,180 s each on 16 vCPUs (AMD EPYC, Intel Xeon)."]}